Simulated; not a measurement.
{"formula": "Sr2ZnMoO6", "space_group": "Fm-3m", "property": "Bader charges", "method": {"name": "r²SCAN, with Bader's analysis of the density", "program": "our DFT code", "known_error": "In our tests on over 100 crystals, our DFT code's and VASP's mean charges of an element differed by 0.01 e in the median, and by about 0.3 e at most, in perchlorates, where our DFT code's match a calculation with all the electrons."}, "notes": ["A Bader charge is not an oxidation state: in a salt it's usually smaller, and in an alloy it also counts how the atoms share the space.", "Our own script averages the atoms' charges, and gives any maximum of the density on a bond between two like atoms of a non-metal or metalloid to those atoms.", "The remaining notes are on the crystal's structure and ground state.", "A real form can lie above another if it is made at high pressure or temperature. DFT can also misrank two forms, as r²SCAN puts rutile above anatase, and hcp Co above bcc.", "The gap in r²SCAN is typically 20 to 30% too narrow, by our tests."], "values": {"mean_charges_e": {"Sr": 1.66, "Zn": 1.41, "Mo": 2.86, "O": -1.26}, "mean_basin_volumes_Å3": {"Sr": 16.1, "Zn": 8.1, "Mo": 8.1, "O": 12.7}}, "structure": {"cell": {"a": 7.927}, "sites": [["Sr", "8c", 0.25, 0.25, 0.25], ["Zn", "4a", 0, 0, 0], ["Mo", "4b", 0.5, 0.5, 0.5], ["O", "24e", 0.2594, 0, 0]], "relaxed_in": "r²SCAN", "starting_structure": "a calculated one from the Materials Project"}, "ground_state": {"method": "r²SCAN", "program": "our DFT code", "energy_above_hull_meV_per_atom": 13, "magnetic_order": "none"}, "notes_on_the_results": {"notes": ["The remaining notes are on the crystal's structure and ground state.", "Another structure of this formula, a measured one (COD 1563082) in space group I4/m, lies 11 meV per atom below the crystal."]}, "run_times": {"this_property": ["Our DFT code, r²SCAN single point with Bader charges (10 atoms, 7×7×7 k-mesh): 10 s on 4 vCPUs (AMD EPYC)."]}}